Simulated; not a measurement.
{"formula": "CaSc5Ag6", "space_group": "Immm", "property": "electric field gradients and quadrupole couplings", "method": {"name": "r²SCAN", "program": "dft", "known_error": "In our tests on 74 crystals, 83 quadrupole couplings of various elements lay typically 10% from the measured ones, and within 25% four times in five, though small ones can be far off."}, "notes": ["The gradients are for atoms at rest. Vzz is the tensor's principal value of largest size. A coupling is the size of eQVzz/h, for the isotope's tabulated quadrupole moment Q (Stone, IAEA, INDC(NDS)-0833, 2021). A site's number counts its element's sites in the structure's order."], "caution": "Some of these results are doubtful; see the notes after them.", "values": {"sites": {"Ca": {"Vzz_1e21_V_per_m2": -0.34, "asymmetry": 0.82, "isotope": "43Ca", "quadrupole_coupling_size_MHz": 0.338, "highest_NQR_line_MHz": 0.067}, "Sc1": {"Vzz_1e21_V_per_m2": 1.25, "asymmetry": 0.18, "Vzz_axis": "along b", "isotope": "45Sc", "quadrupole_coupling_size_MHz": 6.65, "highest_NQR_line_MHz": 1.42}, "Sc2": {"Vzz_1e21_V_per_m2": -0.13, "asymmetry": 0.56, "Vzz_axis": "along a", "isotope": "45Sc", "quadrupole_coupling_size_MHz": 0.68, "highest_NQR_line_MHz": 0.141}, "Sc3": {"Vzz_1e21_V_per_m2": -0.75, "asymmetry": 0.83, "Vzz_axis": "along b", "isotope": "45Sc", "quadrupole_coupling_size_MHz": 4.0, "highest_NQR_line_MHz": 0.792}, "Ag1": {"Vzz_1e21_V_per_m2": 3.85, "asymmetry": 0.06}, "Ag2": {"Vzz_1e21_V_per_m2": 2.46, "asymmetry": 0.06}}}, "structure": {"cell": {"a": 4.878, "b": 6.925, "c": 14.634}, "sites": [["Ca", "2a", 0, 0, 0], ["Sc", "2d", 0.5, 0, 0.5], ["Sc", "4i", 0, 0, 0.3311], ["Sc", "4j", 0.5, 0, 0.164], ["Ag", "4h", 0, 0.2277, 0.5], ["Ag", "8l", 0, 0.2633, 0.1735]], "relaxed_in": "r²SCAN", "starting_structure": "a calculated one from the Alexandria database"}, "ground_state": {"method": "r²SCAN", "program": "dft", "energy_above_hull_meV_per_atom": 24, "magnetic_order": "none"}, "notes_on_the_results": {"notes": ["At Sc2, a coarser mesh of k-points changes the gradient by 23%.", "At Ca, Ag1 and Ag2, a coarser mesh of k-points may change the gradient by up to a quarter, or by 0.04 × 10²¹ V/m² where it is small.", "Where the asymmetry is near 1, Vzz's sign and axis say little."]}, "run_times": {"this_property": ["r²SCAN single point with electric field gradients, 2 runs (12 atoms): 11 s (360 k-points) and 21 s (960 k-points) on 16 vCPUs (AMD EPYC)."]}}